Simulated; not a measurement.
{"formula": "Zr0.625Hf0.375O2", "space_group": "P2_1/c", "property": "random alloy", "of": {"alloy": "Zr1-xHfxO2", "x": 0.375}, "method": {"name": "r²SCAN on a special quasirandom cell of 120 atoms, at 0 K and without the entropy of mixing; the gap is HSE06's without spin–orbit coupling, self-consistent on one k-point, plus what a dense mesh adds in the end members, and with degenerate band edges averaged", "program": "The DFT code, and icet 4.0 for the arrangement", "known_error": "In our tests on crystals other than halides to which it gave 4 to 6 eV, HSE06 missed 14 measured band gaps by 0.4 eV on average, nearly always too narrow, and 28 edges of absorption by as much, either way; in 15 alloys, mostly of tetrahedral semiconductors, its bowing was 0.2 eV off on average."}, "notes": ["A point with no name holds a band edge of an end member, and in the alloy may lie on a valley's slope.", "The distances are means over each shared site's 7 nearest atoms.", "The formation energy is relative to ω-Zr (lower in r²SCAN than its usual form), hcp Hf and O₂ molecules.", "Our list of phases has no other structure of this formula, so none was compared.", "Coordinates of k are in the reciprocal axes of the conventional cell."], "structure": {"cell": {"a": 5.139, "b": 5.209, "c": 5.317, "beta": 99.43}, "sites": [[{"Zr": 0.625, "Hf": 0.375}, "4e", 0.2238, 0.0421, 0.2908], ["O", "4e", 0.0511, 0.7426, 0.5219], ["O", "4e", 0.4306, 0.1666, 0.6557]], "relaxed_in": "r²SCAN", "starting_structure": "one between the relaxed ZrO2 and HfO2, both begun in the structure of ZrO2, which is a measured one from the Crystallography Open Database"}, "values": {"band_gap_eV": 5.31, "band_gap_with_spin_orbit_eV": 5.31, "gap_type": "indirect", "valence_top_at": "Γ", "conduction_bottom_at": "zone-boundary point k = (0.5, 0, 0)", "least_direct_gap_eV": 5.37, "gaps_to_the_conduction_edge_at_other_points_eV": {"near k = (0.45, 0, 0.14)": 5.32}, "bowing_at_this_x_eV": 0.34, "end_members_gaps_in_this_structure_eV": {"ZrO2": 5.21, "HfO2": 5.68}, "mixing_energy_meV_per_atom": 0.5, "interaction_parameter_eV_per_shared_site": 0.006, "formation_energy_eV_per_atom": -3.764, "density_g_per_cm3": 7.38, "volume_Å3_per_atom": 11.7, "volume_above_vegards_law_percent": 0.0, "mean_nearest_neighbour_distances_Å": {"Zr–O": 2.16, "Hf–O": 2.15}}, "ground_state": {"method": "r²SCAN", "program": "dft", "energy_above_hull_meV_per_atom": 1}, "notes_on_the_results": {"notes": ["The structure is the supercell's average, in ZrO2's symmetry, and the atoms lie up to 0.02 Å from its sites. A learned potential took the relaxation's first steps, and DFT finished it."]}, "run_times": {"this_property": ["r²SCAN single point, 6 runs (12 atoms): from 11 s (280 k-points) to 52 s (72 k-points, spin-polarised) on 4 vCPUs, summing to 2.2 min.", "r²SCAN relaxation, 2 runs (12 atoms, 72 k-points): 70 s (6 steps) and 83 s (7 steps) on 4 vCPUs.", "r²SCAN relaxation (120 atoms, 2×2×2 k-mesh, 6 steps): 12 min on 16 vCPUs (AMD EPYC).", "r²SCAN single point with band energies, 3 runs: from 5 s (12 atoms, 72 k-points, bands at 148 k-points) to 1.8 min (120 atoms, 1 k-point, bands at 4 k-points) on 16 vCPUs, summing to 2.1 min.", "r²SCAN single point with band energies, 7 runs (12 atoms): from 5 s to 16 s (both of those: 72 k-points, bands at 10 k-points) on 4 vCPUs, summing to 59 s.", "The learned potential PET-MAD, relaxations of the shaken end members, with the choice of their supercell (120 atoms): 38 s on 4 vCPUs (Intel Xeon).", "HSE06 single point with band energies, 4 runs (12 atoms, bands at 4 k-points): from 52 s to 81 s (both of those: 10 k-points) on 16 vCPUs (AMD EPYC), summing to 4.2 min.", "icet and the learned potential PET-MAD, search for a special quasirandom structure, and its relaxation to start DFT from (120 atoms): 25 s on 4 vCPUs (Intel Xeon).", "r²SCAN+SOC single point with band energies, 2 runs (12 atoms, 10 k-points, bands at 4 k-points): 40 to 71 s each on 4 vCPUs (AMD EPYC).", "HSE06 single point with unfolded bands (120 atoms, 1 k-point, bands at 4 k-points): 44 min on 16 vCPUs (AMD EPYC).", "Together these used 17 vCPU-hours.", "Its runs, timed or not, include those on its pure end members."]}}